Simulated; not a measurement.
{"formula": "Na3GaCr2O6", "space_group": "C2/m", "property": "effective masses", "method": {"name": "r²SCAN+U without spin–orbit coupling or phonons, as the bare bands' conductivity masses, averaged over each edge's carriers at 300 K", "program": "The DFT code and BoltzTraP2 26.3.1"}, "notes": ["A carrier's mass is the harmonic mean over directions.", "The distance to the next band is the least at one k-point, among the states within 0.1 eV of the edge.", "The moments are held in their order, which a real crystal may have lost at 300 K. Another order, even of nearly the same energy, can halve or double a heavy mass.", "These masses can depend strongly on the U, and with the same U two codes differed by a quarter in one of our tests. Real carriers in such a crystal may hop as small polarons, which are left out.", "Coordinates of k are in the reciprocal axes of the conventional cell.", "The remaining notes are on the crystal's structure and ground state.", "In our tests on oxides, the gap in r²SCAN with a U missed measured ones by 0.5 eV on average, and was about as often too wide as too narrow.", "r²SCAN+U can choose the wrong magnetic order, or give one to a crystal that really has none."], "caution": "Some of these results are doubtful; see the notes after them.", "structure": {"cell": {"a": 5.161, "b": 8.939, "c": 5.573, "beta": 107.98}, "sites": [["Na", "2a", 0, 0, 0], ["Na", "4g", 0, 0.3331, 0], ["Ga", "2d", 0, 0.5, 0.5], ["Cr", "4h", 0, 0.1667, 0.5], ["O", "4i", 0.234, 0, 0.6987], ["O", "8j", 0.2323, 0.3339, 0.6987]], "relaxed_in": "r²SCAN+U (U = 1 eV on Cr)", "starting_structure": "a calculated one from the Alexandria database"}, "values": {"electron_mass_mₑ": 4.8, "electron_masses_by_direction_mₑ": {"along a": 3.7, "along b": 5.1, "normal to the ab plane": 6.5}, "electron_density_of_states_mass_mₑ": 10, "effective_density_of_conduction_states_at_300_K_per_cm3": 8.5e+20, "conduction_bottom_at": "near k = (0.46, 0, −0.4)", "distance_to_the_next_conduction_band_of_its_spin_eV": 0.1, "hole_mass_mₑ": 8.9, "hole_masses_by_direction_mₑ": {"along b": 7.8, "at 9° from the normal to the bc plane": 8.4, "at 9° from c": 11}, "hole_density_of_states_mass_mₑ": 20, "effective_density_of_valence_states_at_300_K_per_cm3": 2.2e+21, "valence_top_at": "zone-boundary point k = (0, 1, 0.5)", "distance_to_the_next_valence_band_of_its_spin_eV": 0.01}, "ground_state": {"method": "r²SCAN+U", "program": "dft", "energy_above_hull_meV_per_atom": 7, "magnetic_order": "antiferromagnetic"}, "notes_on_the_results": {"notes": ["HSE06 puts the valence top near k = (0.53, 0, −0.63), so the holes' masses may differ from these."], "on_the_method": {"known_error": "We have no test on magnets or on bands as narrow as its electrons' and holes', whose masses depend strongly on the functional and the U, and whose real carriers often hop as small polarons."}}, "run_times": {"this_property": ["r²SCAN+U single point with band energies, 6 runs (12 atoms, 7×7×7 k-mesh, spin-polarised): from 18 s (bands at 16 k-points) to 72 s (bands at 320 k-points) on 16 vCPUs (Intel Xeon), summing to 4.1 min.", "BoltzTraP2, band interpolation and Boltzmann transport (12 atoms, 12 bands, 398 irreducible k-points): 14 s on 4 vCPUs (AMD EPYC).", "Together these used 67 vCPU-minutes."]}}